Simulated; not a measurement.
{"property": "how strain changes a hop's barrier", "host": "wurtzite AlN", "formula": "AlN", "defect": "an interstitial Cr", "symbol": "Cr_i", "method": "Plane-wave PAW DFT, in a supercell of 160 sites with one k-point away from Γ, Gaussian smearing of 0.01 eV and no symmetry, at 0 K and without vibrations, dispersion or spin–orbit coupling. The starts are the lowest form and the highest saddle of the lowest path for long-range travel that a search with elastic bands had found in r²SCAN, without strain and with an older build. r²SCAN relaxed the atoms to 0.005 eV/Å without strain, and to 0.01 at each strain of the series. The saddle, to twice those forces, came from a minimum-mode search that tested its curvature and order once but not its ends, and was mostly followed by relaxations across that mode and our own Newton steps along it. HSE06 and PBEsol each moved the atoms again, without strain. Each method has its own lattice and elastic constants, and its cutoff's middle is 570 eV in r²SCAN, 510 eV in HSE06 and 510 eV in PBEsol. Each relaxed cell was searched for lower electronic states, with an open shell's net spin held. A strained one starts from the unstrained structure and magnetic order, so another form may come lower under strain. Dipoles come from the stress less the perfect supercell's, averaged over the defect's own symmetry. Charged formation energies have Kumagai and Oba's correction, with r²SCAN's static permittivity and its slope in the strain. Their dipoles take the band edge's own slope, in place of the program's estimated offset. A barrier is a plain difference of energies.", "known_error": "This kind missed its check against measurements. The main methods missed five measured migration volumes, all small, by 93% of their mean size on average. Only one was in a host with a gap, germanium, where r²SCAN has the right sign but over twice the size. No saddle's anisotropy was checked. A migration volume can depend on the supercell's size, mostly in oxides and Ge. In r²SCAN a larger supercell changed 13 of 77 migration volumes by over 10% and 0.5 Å³, with a median of 19% among those. Ten of them were among the 32 in oxides, and two among the five in Ge.", "definitions": "Strain and stress are positive in tension. The conventional cell's a lies along x and its b in the plane of x and y, and tensors are listed as xx, yy, zz, yz, xz and xy. The elastic dipole is minus the formation energy's slope in the strain, with the atoms' chemical potentials fixed. The relaxation volume is that energy's slope in the pressure, where 1 Å³ is 6.24 meV/GPa. It's the crystal's change of volume at a fixed number of sites. An atom's listed neighbours are only its nearest, and may leave out bonds that are over about a tenth longer. A charged defect's values depend on where its electrons go, and have the Fermi level tied to the valence band's top unless they name the conduction band. Where a strain splits either edge, dipoles and slopes take its mean. The barrier is the saddle's energy over the lowest form's, which needn't lie beside it, and leaves out the defect's formation. The migration dipole is the saddle's less the mean over the lowest form's orientations, and a positive migration volume means that pressure raises the barrier. Under biaxial strain the crystal is a film on the named plane with a free face, and under uniaxial stress a bar along the named direction with free sides, both by linear elasticity. Slopes are for the printed orientation under each equivalent plane or direction. The series takes at each sign the one that lowers the energy most, as if the defect could turn, and does so for the form and the saddle separately, so it gives the easiest copy of this hop, which needn't be enough for long-range travel. The barrier's slopes hold only while a strain splits the lowest form's orientations by less than kT.", "notes": ["Another form lay within 0.15 eV of the lowest, and could fall below it under strain.", "This charge needn't be the stable one at a given Fermi level.", "Without strain, one such path runs only within one plane, or any equivalent one, and the search found none as low that spreads further.", "All the methods share a supercell and k-point that needn't have the host's symmetry. Where an unpaired electron has nearly equal orbitals to choose from, that can pick one or turn the dipole."], "host_crystal": {"space_group": "P6_3mc", "a_b_c_Å": {"r²SCAN": [3.107, 3.107, 4.979], "HSE06": [3.105, 3.105, 4.968], "PBEsol": [3.113, 3.113, 4.982]}, "volume_per_atom_Å3": {"r²SCAN": 10.41, "HSE06": 10.37, "PBEsol": 10.45}, "bulk_modulus_GPa": {"r²SCAN": 210, "HSE06": 212, "PBEsol": 200}, "elastic_constants_in_r²SCAN_GPa": {"C11": 407, "C12": 137, "C13": 105, "C33": 383, "C44": 123, "C66": 135}, "band_gap_eV": {"r²SCAN": 4.91, "HSE06": 5.62, "PBEsol": 4.11}, "gap_under_pressure_meV_per_GPa": {"r²SCAN": 42.1, "HSE06": 43.7, "PBEsol": 41.2}}, "lowest_form": {"charge": 3, "net_spin_μB": 3, "structure_in_r²SCAN": {"point_group_within_0.04_Å": "m", "in_words": "One Cr lies between the sites, with 5 N at 1.93 to 2.15 Å and 6 Al at 2.33 to 2.68 Å. One Al lies between the sites, with 3 N at 1.78 to 1.89 Å, 1 N at 2.05 Å, 1 Cr at 2.42 Å and 1 Al at 2.53 Å. A site of Al, which in the perfect crystal has 4 neighbours at a mean 1.89 Å, is empty, with 4 N at 1.87 to 2.05 Å from its middle. The largest moments, in μB, are 2.46 on Cr and 0.11 on N.", "nearest_atoms_Å": ["Al 0.56 -0.32 -0.83", "Cr -0.97 0.56 0.81", "N 2.08 -1.21 -0.68", "N -1.16 -1.07 -0.57", "N 0.35 1.54 -0.57", "N 0.34 -0.20 2.01", "N 0.44 -0.25 -2.88", "N -1.11 2.37 1.82", "N -2.60 -0.23 1.82", "Al -1.16 2.68 -0.14", "Al -2.90 -0.33 -0.14", "Al 2.13 -1.24 -2.60", "Al 0.51 1.60 2.63", "Al -1.13 -1.24 2.63", "Al -2.74 1.58 2.56"]}, "Bader_charges_and_volumes_in_r²SCAN": "Cr +1.40 e and 7.9 Å³; Al +2.49 e and 3.6 Å³; the perfect host's Al +2.50 e and 3.7 Å³; the perfect host's N -2.50 e and 17.1 Å³", "elastic_dipole_eV": {"r²SCAN": [6.5, 7.1, 26.7, -0.2, 0.3, 0.5], "HSE06": [5.7, 6.4, 25.4, -0.1, 0.2, 0.6], "PBEsol": [5.6, 6.1, 24.2, -0.2, 0.4, 0.4]}, "relaxation_volume_Å3": {"r²SCAN": 10.9, "HSE06": 10.1, "PBEsol": 10.3}, "relaxation_volume_with_the_Fermi_level_at_the_conduction_band_Å3": {"r²SCAN": 31.2, "HSE06": 31.1, "PBEsol": 30.1}}, "saddle": {"charge": 3, "net_spin_μB": 3, "structure_in_r²SCAN": {"point_group_within_0.04_Å": "1", "in_words": "One Cr lies between the sites, with 3 N at 1.84 to 2.00 Å and 3 Al at 2.54 to 2.59 Å. One Al lies between the sites, with 2 N at 1.77 to 1.82 Å, 1 N at 2.05 Å, 4 Al at 2.38 to 2.56 Å and 1 Cr at 2.54 Å. A site of Al, which in the perfect crystal has 4 neighbours at a mean 1.89 Å, is empty, with 4 N at 1.98 to 2.15 Å from its middle. The host's other largest moves are Al by 0.34 Å and Al by 0.33 Å. The largest moments, in μB, are 2.63 on Cr.", "nearest_atoms_Å": ["Al 0.77 0.77 -0.91", "Cr -0.41 -0.84 0.66", "N -0.34 2.08 -0.49", "N 1.27 -0.90 -0.41", "N -0.36 0.04 2.27", "N -1.97 -0.92 -0.34", "N 2.52 1.73 -0.42", "Al -0.46 2.10 -2.45", "Al 1.29 -0.99 -2.52", "Al 1.16 2.94 0.31", "Al -2.00 -2.76 0.22", "Al 2.87 -0.02 0.33", "Al 1.26 -2.76 0.21"]}, "Bader_charges_and_volumes_in_r²SCAN": "Cr +1.39 e and 9.6 Å³; Al +2.46 e and 3.7 Å³", "elastic_dipole_eV": {"r²SCAN": [7.1, 14.6, 33.7, -1.3, -2.2, -5.3], "HSE06": [6.7, 13.5, 32.6, -0.9, -2.2, -5.3], "PBEsol": [5.9, 14.0, 31.8, -1.5, -2.2, -5.6]}, "relaxation_volume_Å3": {"r²SCAN": 14.9, "HSE06": 14.0, "PBEsol": 14.6}, "relaxation_volume_with_the_Fermi_level_at_the_conduction_band_Å3": {"r²SCAN": 35.1, "HSE06": 35.0, "PBEsol": 34.4}}, "hop": {"largest_moves_between_its_ends": "Al by (1.3, 0.8, -0.7) Å and Cr by (-0.1, 1.5, -0.6) Å", "barrier_eV": {"r²SCAN": 2.45, "HSE06": 2.42, "PBEsol": 2.23}, "migration_dipole_eV": {"r²SCAN": [0.3, 7.8, 7.0, -1.3, -2.2, -5.3], "HSE06": [0.6, 7.5, 7.2, -0.9, -2.2, -5.3], "PBEsol": [0.0, 8.2, 7.7, -1.5, -2.2, -5.6]}, "migration_volume_Å3": {"r²SCAN": 4.0, "HSE06": 4.0, "PBEsol": 4.4}, "slopes_of_the_barrier": {"meV_per_%_of_biaxial_strain": {"(0 0 1)": {"r²SCAN": -43, "HSE06": -39, "PBEsol": -35}}, "meV_per_%_of_strain_under_uniaxial_stress": {"[1 0 0]": {"r²SCAN": 33, "HSE06": 30, "PBEsol": 41}, "[1 1 0]": {"r²SCAN": 20, "HSE06": 23, "PBEsol": 24}, "[0 1 0]": {"r²SCAN": -99, "HSE06": -95, "PBEsol": -101}}}, "classical_rates_with_an_assumed_prefactor_of_1e13_per_s": {"at_400_°C": {"log10_of_hops_per_s": {"r²SCAN": -5.3, "HSE06": -5.1, "PBEsol": -3.7}, "factor_at_1_GPa_of_pressure": {"r²SCAN": 0.65, "HSE06": 0.65, "PBEsol": 0.63}, "range_of_the_methods_in_decades": 1.6}, "at_1000_°C": {"log10_of_hops_per_s": {"r²SCAN": 3.3, "HSE06": 3.4, "PBEsol": 4.2}, "factor_at_1_GPa_of_pressure": {"r²SCAN": 0.8, "HSE06": 0.8, "PBEsol": 0.78}, "range_of_the_methods_in_decades": 0.9}}}, "agreement_of_the_methods": "Each of the defect's volumes and slopes has 3 methods. Of the 9 that aren't close to zero, they agree on every sign, and their range is a median 8% of the largest size.", "series_in_r²SCAN": {"hydrostatic_pressure": {"volume_change_%": [-1.5, 0.0, 1.5], "pressure_GPa": [3.24, 0.0, -3.05], "lowest_form": {"mean_distance_from_Cr_to_its_5_nearest_N_Å": [2.066, 2.075, 2.084]}, "saddle": {"mean_distance_from_Cr_to_its_3_nearest_N_Å": [1.891, 1.896, 1.902]}, "barrier_eV": [2.527, 2.449, 2.372]}, "biaxial_strain_on_(0 0 1)": {"strain_%": [-2.0, -1.0, 0.0, 1.0, 2.0], "stress_GPa": [-10.58, -5.08, 0.0, 4.68, 8.97], "volume_change_per_unit_strain": 1.45, "lowest_form": {"mean_distance_from_Cr_to_its_5_nearest_N_Å": [2.059, 2.067, 2.075, 2.083, 2.09]}, "saddle": {"mean_distance_from_Cr_to_its_3_nearest_N_Å": [1.892, 1.894, 1.896, 1.899, 1.902]}, "barrier_eV": [2.516, 2.488, 2.449, 2.401, 2.345]}, "uniaxial_stress_along_[1 0 0]_unless_another_is_named": {"strain_%": [-1.0, 0.0, 1.0], "stress_GPa": [-3.56, 0.0, 3.39], "volume_change_per_unit_strain": 0.52, "lowest_form": {"direction": ["[1 0 0]", null, "[1 1 0]"], "mean_distance_from_Cr_to_its_5_nearest_N_Å": [2.074, 2.075, 2.081]}, "saddle": {"direction": ["[1 0 0]", null, "[0 1 0]"], "mean_distance_from_Cr_to_its_3_nearest_N_Å": [1.891, 1.896, 1.894]}, "barrier_eV": [2.416, 2.449, 2.358]}}, "run_times": ["r²SCAN relaxation and search for lower states of the perfect supercell, in the DFT code (160 atoms): 79 s on 8 vCPUs (AMD EPYC).", "r²SCAN relaxation and search for lower states, in the DFT code (161 atoms): 131 s on 8 vCPUs (AMD EPYC).", "r²SCAN relaxations and searches for lower states under strain of the perfect supercell, in the DFT code, 5 runs (160 atoms): 119 to 241 s each on 8 vCPUs (AMD EPYC).", "r²SCAN relaxations and searches for lower states under strain, in the DFT code (161 atoms): 1,699 s on 8 vCPUs (Intel Xeon).", "r²SCAN saddle search and search for lower states, in the DFT code (161 atoms): 1,731 s on 8 vCPUs (Intel Xeon).", "r²SCAN saddle searches and searches for lower states under strain, in the DFT code (161 atoms): 1,002 s on 8 vCPUs (AMD EPYC).", "HSE06 relaxation and search for lower states of the perfect supercell, in the DFT code (160 atoms): 27 s on one H200.", "HSE06 relaxation and search for lower states, in the DFT code (161 atoms): 21 s on one H200.", "HSE06 saddle search and search for lower states, in the DFT code (161 atoms): 34 s on one H200.", "PBEsol relaxation and search for lower states of the perfect supercell, in the DFT code (160 atoms): 36 s on 8 vCPUs (AMD EPYC).", "PBEsol relaxation and search for lower states, in the DFT code (161 atoms): 109 s on 8 vCPUs (AMD EPYC).", "PBEsol saddle search and search for lower states, in the DFT code (161 atoms): 125 s on 8 vCPUs (AMD EPYC)."]}